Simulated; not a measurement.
{"formula": "BaAtF", "space_group": "P4/nmm", "property": "refractive index and optical absorption", "method": {"name": "r²SCAN+rVV10 by independent particles, moved to HSE06's gap, without excitons, local fields, phonons or spin–orbit coupling", "program": "dft", "known_error": "In our tests on 54 crystals with direct gaps over 1.2 eV, it missed the refractive index measured below the gap by 3% on average, while Abbe numbers were about a quarter too high, and absorption near the edge was often only half the measured."}, "notes": ["If p, d or f levels of At form a band edge, spin–orbit coupling mixes them, which can brighten a weak or forbidden transition, though not one that parity forbids, and can shrink the spread between polarisations.", "The onsets rest on HSE06's gap, which is too narrow in such halides, and leave out excitons, which lower a real edge and so take back part of that error. In our tests on five, that gap lay from 1.5 eV under the measured edge of absorption to 0.3 above it.", "The remaining notes are on the crystal's structure and ground state.", "Nearly all the compounds of At from which the hull is built are copies of like elements' compounds, so a missing competing phase is likelier than usual.", "Spin–orbit coupling, left out unless a result names it, is strong in At. In our r²SCAN tests it raised four astatides' formation energies by 0.2 eV per At atom, lowered KAtF₄'s by as much, and narrowed the astatides' gaps by up to 0.9 eV.", "The gap in r²SCAN+rVV10 is typically 20 to 30% too narrow, by our tests.", "With spin–orbit coupling a gap in r²SCAN+rVV10 is usually too narrow, so it needn't be nearer the real one than the gap without."], "caution": "Some of these results are doubtful; see the notes after them.", "values": {"refractive_index_at_long_wavelengths": 2.0, "electronic_permittivity": 4.02, "refractive_index_at_589_nm": 2.07, "refractive_index_at_589_nm_by_polarisation": {"across c": 2.07, "along c": 2.05}, "birefringence_at_long_wavelengths": 0.023, "birefringence_at_589_nm": 0.024, "abbe_number": 24, "onset_of_direct_absorption_at_1_per_μm_eV": 4.81, "onset_above_band_gap_eV": 0.23, "onset_of_direct_absorption_at_10_per_μm_eV": 5.38, "direct_absorption_at_589_nm_per_μm": 0, "efficiency_of_an_ideal_solar_cell_0.5_μm_thick_by_direct_absorption_percent": 0.0}, "structure": {"origin_choice": 2, "cell": {"a": 4.683, "c": 8.255}, "sites": [["Ba", "2c", 0.25, 0.25, 0.159], ["At", "2c", 0.25, 0.25, 0.6537], ["F", "2a", 0.75, 0.25, 0]], "relaxed_in": "r²SCAN+rVV10", "starting_structure": "a guess, made by putting other elements into another crystal's structure, with its cell estimated from like compounds, by learned potentials and a fit to DFT's volumes"}, "ground_state": {"method": "r²SCAN+rVV10", "program": "dft", "energy_above_hull_meV_per_atom": 0, "magnetic_order": "none"}, "notes_on_the_results": {"notes": ["Every transition is moved up by 0.48 eV, which makes the least direct gap 4.58 eV, as in HSE06. That is also its band gap.", "The transition across r²SCAN+rVV10's least direct gap, at Γ, is forbidden or nearly so: its Kane energy 2|p|²/m is under 0.01 eV. The first transition at that point whose mean Kane energy is 1 eV or more lies 0.21 eV higher.", "Some polarisation reaches 1 per μm at 4.80 eV, and at 5.08 eV all of them do, a spread of 0.29 eV. By axis, it is first reached at 4.80 eV across c and 5.08 eV along c.", "Up to 12 eV, the mean ε₂, smoothed by 0.1 eV, has peaks of 11 at 6.0 eV and 3.6 at 9.7 eV.", "Spin–orbit coupling, which is left out, narrows the least direct gap by 0.94 eV, and may move the onsets by as much."]}, "run_times": {"this_property": ["HSE06 single point with band energies (6 atoms, 32 k-points, bands at 2 k-points): 12 s on 16 vCPUs (Intel Xeon).", "r²SCAN+rVV10 single point with independent-particle optics, 2 runs (6 atoms, 100 k-points): 29 s (1 k-point for the optics, 26 empty bands) and 5.6 min (43 empty bands, k·p interpolation between the k-points) on 4 vCPUs (Intel Xeon).", "Together these used 28 vCPU-minutes."]}}